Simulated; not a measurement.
{"formula": "K2AlF6", "space_group": "P-3m1", "property": "relaxed structure and formation energy", "method": {"name": "r²SCAN", "program": "dft", "known_error": "On oxides and halides in our tests, it missed measured formation enthalpies by 0.07 eV per atom and volumes by 1% on average. Its competing phases and elements may have used any of our builds. Put on one zero, their energies agreed within 0.13 meV per atom in nine of ten, but about one magnetic run in fifty ended in another state."}, "notes": ["A learned potential took the relaxation's first steps, and DFT finished it. No distortion of lower symmetry was looked for, except any that an order of spins or orbitals brings, so the crystal may be unstable against one.", "The hull is built from a list of measured and predicted phases of these elements, in the same method. Most of those were relaxed by a learned potential and then loosely by DFT, which in a few left the potential's cell as it was.", "The states at the Fermi level are averaged over about 0.1 eV.", "The formation energy is relative to bcc K, fcc Al and F₂ molecules.", "Our list of phases has no other structure of this formula, so none was compared.", "r²SCAN can give a metal moments that are too large, or that the real one lacks, and can choose the wrong order."], "caution": "Some of these results are doubtful; see the notes after them.", "structure": {"cell": {"a": 5.579, "c": 4.579}, "sites": [["K", "2d", "1/3", "2/3", 0.3027], ["Al", "1a", 0, 0, 0], ["F", "6i", 0.1537, 0.8463, 0.7788]], "relaxed_in": "r²SCAN", "before_relaxation": {"source": "a calculated one from the Alexandria database", "space_group": "P-3m1", "cell": {"a": 5.719, "c": 4.699}, "sites": [["K", "2d", "1/3", "2/3", 0.3034], ["Al", "1a", 0, 0, 0], ["F", "6i", 0.1522, 0.8478, 0.7822]]}}, "values": {"formation_energy_eV_per_atom": -3.082, "energy_above_hull_meV_per_atom": 62, "cohesive_energy_eV_per_atom": 4.26, "band_gap_eV": 0.0, "states_at_fermi_level_per_eV_per_atom": 0.87, "unenhanced_sommerfeld_coefficient_mJ_per_K2_per_mol_of_atoms": 2.06, "density_g_per_cm3": 2.95, "volume_Å3_per_atom": 13.71, "magnetic_order": "ferromagnetic", "kind_of_order_is_decided_in_this_method": false, "net_moment_μB_per_formula_unit": 1.0, "dimensions_of_bonding": 3, "is_polar": false, "nearest_neighbours_Å": {"Al–F": 1.8, "K–F": 2.79}, "neighbours": {"K": "12 F (3 at 2.79, 6 at 2.82 and 3 at 2.96 Å) [KF₁₂ anticuboctahedron]", "Al": "6 F at 1.80 Å [AlF₆ octahedron]", "F": "1 Al at 1.80 Å and 4 K (1 at 2.79, 2 at 2.82 and 1 at 2.96 Å)"}, "shortest_distances_of_other_pairs_Å": {"K–Al": 3.51, "K–K": 3.69}, "lowest_mixture_of_other_formulas": [{"formula": "K2AlF5", "space_group": "Pnma", "share_of_atoms": 0.889, "formation_energy_eV_per_atom": -3.531, "structure_is_by_analogy": true}, {"formula": "F2", "space_group": "C2/c", "share_of_atoms": 0.111, "formation_energy_eV_per_atom": -0.048, "structure_is_from": "the Materials Project"}], "energy_above_that_mixture_meV_per_atom": 62}, "notes_on_the_results": {"notes": ["The relaxed crystal is itself among the listed phases, one from Alexandria.", "The magnetic order is undecided, since the lowest states are too close to rank with confidence.", "The crystal's carriers and moments are those of holes in its anions' p bands. A functional without exact exchange spreads such holes too far, and so can a hybrid on the same symmetric structure. A real crystal would probably trap them, on single anions or in bonds between two, and not be a magnetic metal."]}, "run_times": {"relaxation_and_ground_state": ["The learned potential PET-MAD, first guess at the structure, which DFT may not use (9 atoms): 15 s on 4 vCPUs (Intel Xeon).", "r²SCAN single point, 14 runs: from 4 s (9 atoms, 189 k-points, light settings) to 81 s (9 atoms, 189 k-points, spin-polarised, light settings) on 4 vCPUs (Intel Xeon), summing to 3.8 min.", "r²SCAN single point, 7 runs (spin-polarised): from 8 s (9 atoms, 825 k-points) to 17 s (18 atoms, 90 k-points, light settings) on 16 vCPUs (Intel Xeon), summing to 92 s.", "r²SCAN relaxation, 2 runs (spin-polarised): 11 s (9 atoms, 432 k-points, 6 steps) and 16 s (18 atoms, 450 k-points, 5 steps) on 16 vCPUs (Intel Xeon).", "r²SCAN single point with band energies, 2 runs (9 atoms, 900 k-points, spin-polarised): 7 s (bands at 3 k-points) and 12 s (bands at 202 k-points) on 16 vCPUs (Intel Xeon).", "Together these used 53 vCPU-minutes."]}}